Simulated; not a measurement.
{"formula": "Cu2FeSnS4", "space_group": "I-42m", "property": "magnetic ordering temperature, exchange couplings and magnons", "method": {"name": "r²SCAN fit to collinear orders' energies, with a classical Monte Carlo", "program": "The DFT code and UppASD 6.0.2", "known_error": "On insulators in our tests, it came within a quarter of the measured ordering temperature for 8 of 17, and was mostly too high."}, "notes": ["These values belong to the calculated collinear order, which may well not be the real one, and another order would have others.", "The couplings are from the energies of collinear orders, with the relaxed crystal held. 12 runs were made, in cells of up to 32 atoms. The k-meshes have 32 to 64 points.", "The Curie–Weiss temperature is much rougher than an ordering temperature, and can have the wrong sign where couplings compete.", "A coupling's neighbours are the number of such pairs that an atom of its first site has, on average.", "With the same couplings, quantum spins S would have mean-field and Curie–Weiss temperatures (S + 1)/S times as large as these classical ones.", "For Cr, Mn, Fe and Ni, r²SCAN's couplings are about 1.2 to 2.2 times too strong (judging by Alaei et al., arXiv:2504.15764). Classical spins order too low, which partly hides that in the temperature.", "The values leave out spin–orbit coupling.", "The remaining notes are on the crystal's structure and ground state.", "r²SCAN can choose the wrong magnetic order, or give one to a crystal that really has none."], "caution": "Some of these results are doubtful; see the notes after them.", "values": {"neel_temperature_K": null, "mean_field_temperature_K": null, "curie_weiss_temperature_K": -108, "model_keeps_the_order": null, "magnon_bandwidth_meV": null, "mean_spins_with_what_they_induce_μB": {"Fe": 4.0}, "chief_couplings": [{"pair": "Fe–Fe", "distance_Å": 5.45, "neighbours": 4, "spins": "opposed", "J_meV": -3.18}, {"pair": "Fe–Fe", "distance_Å": 6.56, "neighbours": 8, "spins": "half opposed", "J_meV": -1.31}, {"pair": "Fe–Fe", "distance_Å": 7.7, "neighbours": 4, "spins": "parallel", "J_meV": -1.18}]}, "structure": {"cell": {"a": 5.447, "c": 10.626}, "sites": [["Cu", "4d", 0, 0.5, 0.25], ["Fe", "2a", 0, 0, 0], ["Sn", "2b", 0, 0, 0.5], ["S", "8i", 0.2391, 0.2391, 0.1321]], "relaxed_in": "r²SCAN", "starting_structure": "a measured one from the Crystallography Open Database"}, "measured": ["The measured magnetic order of its Fe atoms is antiferromagnetic, down to 1.4 K, by static and dynamic magnetisation (Caneschi et al., Physics and Chemistry of Minerals, 2004).", "The measured Néel temperature of its Fe atoms is 6.1 K, by static and dynamic magnetisation (Caneschi et al., Physics and Chemistry of Minerals, 2004).", "A real order can be non-collinear, or repeat over a longer distance than any of the few arrangements that are calculated."], "ground_state": {"method": "r²SCAN", "program": "dft", "energy_above_hull_meV_per_atom": 21, "magnetic_order": "antiferromagnetic"}, "notes_on_the_results": {"notes": ["They are fitted to E = −Σ J e·e over pairs of unit vectors, so a positive J favours parallel spins. There are 3 couplings, out to 7.7 Å, which take in those of longer bonds. The fit misses the energies by 0.32 meV per spin, where those energies span 18 meV per spin. So large a misfit could hide weak couplings that matter, so the results are rough.", "All of one atom's couplings add up to: Fe +8.01 meV. In such a sum each counts as positive where it favours this order. In the model, parallel spins lie 18 meV per spin above this order, with the structure held.", "Cooled in UppASD, the model ends in a spiral or canted state, 0.10 meV per spin below this order. That gain is 2.4% of the cooled state's energy. In that state the Fe–Fe pairs at 5.45 Å that are opposed in this order have a mean cosine of −0.81, and the Fe–Fe pairs at 7.70 Å that are parallel in this order have a mean cosine of +0.66. The gain is under twice what the fit misses its own energies by, so it doesn't show which state is really lower.", "In a classical Monte Carlo (UppASD) the cooled state orders at 8.3 K, against 32 K in mean field. Since that state isn't the collinear order that was calculated, neither of its temperatures is given as a value.", "The remaining notes are on the crystal's structure and ground state.", "Without a U, the gap in r²SCAN of a compound with moments on an open d shell can be several times too narrow."]}, "run_times": {"this_property": ["r²SCAN single point, 4 runs (16 atoms, spin-polarised): from 29 s to 1.9 min (both of those: 60 k-points) on 4 vCPUs, summing to 3.6 min.", "r²SCAN single point, 8 runs (spin-polarised): from 26 s (16 atoms, 64 k-points) to 1.8 min (32 atoms, 36 k-points) on 16 vCPUs (AMD EPYC), summing to 8.6 min.", "UppASD, classical Heisenberg Monte Carlo temperature scan with the model's ground state (2 spins and 16 couplings per cell, supercells of some thousands of spins): 22 s on 16 vCPUs (Intel Xeon).", "Together these used 2.6 vCPU-hours."]}}